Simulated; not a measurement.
{"formula": "GaCrTaO6", "space_group": "P4_2nm", "property": "electric field gradients and quadrupole couplings", "method": {"name": "r²SCAN+U (U = 1 eV on Cr)", "program": "dft", "known_error": "In our tests on 74 crystals, none a known magnet or with a U, 83 quadrupole couplings lay typically 10% from the measured ones, but small ones can be far off, and in four salts with nearly degenerate d orbitals Fe's Mössbauer splittings were mostly 1.6 to 3 times too large."}, "notes": ["The gradients are for atoms at rest. Vzz is the tensor's principal value of largest size. A coupling is the size of eQVzz/h, for the isotope's tabulated quadrupole moment Q (Stone, IAEA, INDC(NDS)-0833, 2021). A site's number counts its element's sites in the structure's order.", "Spin–orbit coupling is left out, which can move the gradients at and beside Ta. In our tests it moved some heavy elements' by next to nothing, and Bi's in Bi₂Se₃ by over half.", "The gradients are those of the magnetic state, whose order, uneven filling of the orbitals or slight distortion can give a site a gradient or an asymmetry that the structure's symmetry forbids. Where it makes a site's atoms differ, the largest is given. An NQR line leaves out the hyperfine field of that order, which would split it.", "The remaining notes are on the crystal's structure and ground state.", "r²SCAN+U can choose the wrong magnetic order, or give one to a crystal that really has none."], "caution": "The crystal's structure or ground state is in some doubt; see the notes after the results.", "values": {"sites": {"Ga": {"Vzz_1e21_V_per_m2": 1.95, "asymmetry": 0.43, "Vzz_axis": "at right angles to c", "isotope": "69Ga", "quadrupole_coupling_size_MHz": 8.04, "highest_NQR_line_MHz": 4.14}, "Cr": {"Vzz_1e21_V_per_m2": -8.5, "asymmetry": 0.39, "isotope": "53Cr", "quadrupole_coupling_size_MHz": 30.8, "highest_NQR_line_MHz": 15.8}, "Ta": {"Vzz_1e21_V_per_m2": 15.8, "asymmetry": 0.08, "isotope": "181Ta", "quadrupole_coupling_size_MHz": 1209, "highest_NQR_line_MHz": 259}, "O1": {"Vzz_1e21_V_per_m2": -4.8, "asymmetry": 0.47, "isotope": "17O", "quadrupole_coupling_size_MHz": 2.97, "highest_NQR_line_MHz": 0.858}, "O2": {"Vzz_1e21_V_per_m2": 5.77, "asymmetry": 0.71, "isotope": "17O", "quadrupole_coupling_size_MHz": 3.57, "highest_NQR_line_MHz": 0.992}, "O3": {"Vzz_1e21_V_per_m2": 4.84, "asymmetry": 0.28, "isotope": "17O", "quadrupole_coupling_size_MHz": 3.0, "highest_NQR_line_MHz": 0.886}}}, "structure": {"cell": {"a": 4.56, "c": 8.979}, "sites": [["Ga", "2a", 0, 0, 0], ["Cr", "2a", 0, 0, 0.3315], ["Ta", "2a", 0, 0, 0.6624], ["O", "4c", 0.1937, 0.1937, 0.1705], ["O", "4c", 0.1968, 0.1968, 0.4971], ["O", "4c", 0.2061, 0.2061, 0.8316]], "relaxed_in": "r²SCAN+U (U = 1 eV on Cr)", "starting_structure": "a calculated one from the Alexandria database"}, "ground_state": {"method": "r²SCAN+U", "program": "dft", "energy_above_hull_meV_per_atom": 58, "magnetic_order": "ferromagnetic", "kind_of_order_is_decided_in_this_method": false}, "notes_on_the_results": {"notes": ["By Löwdin's projections, Ga's p orbital along the axis of Vzz holds 0.42 electrons, and the two across it 0.45 each on average. These counts move charge from anions to cations, so they compare only between sites with like neighbours, and to about 0.03 electron. In our tests an imbalance of under 0.2 electron followed the gradient poorly.", "The remaining notes are on the crystal's structure and ground state.", "The magnetic order is undecided, since the lowest states are too close to rank with confidence.", "The gap depends on the order: in r²SCAN+U and on the same k-points, another state, with opposed spins and no net moment, has a gap that is 0.32 eV wider.", "The electrons with a U may settle in several states, and this is the lowest that a search found in this cell.", "In our tests on oxides of tetravalent or pentavalent Cr, so narrow a gap in r²SCAN with a U was typically a quarter of HSE06's. So it may be several times too narrow, though the only one that we could set against measurement was too wide."]}, "run_times": {"this_property": ["r²SCAN+U single point with electric field gradients (18 atoms, 256 k-points, spin-polarised): 23 s on 16 vCPUs (AMD EPYC).", "r²SCAN+U single point (18 atoms, 256 k-points, spin-polarised): 29 s on 16 vCPUs (AMD EPYC).", "Together these used 14 vCPU-minutes."]}}